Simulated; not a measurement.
{"formula": "LiBaCeSe3", "space_group": "Cmcm", "property": "relaxed structure and formation energy", "method": {"name": "r²SCAN+rVV10", "program": "dft", "known_error": "On compounds with a large volume per atom in our tests, it missed measured formation enthalpies by 0.06 eV per atom and volumes by 1.7% on average. Its competing phases and elements may have used any of our builds. Put on one zero, their energies agreed within 0.13 meV per atom in nine of ten, but about one magnetic run in fifty ended in another state."}, "notes": ["A learned potential took the relaxation's first steps, and DFT finished it. No distortion of lower symmetry was looked for, except any that an order of spins or orbitals brings, so the crystal may be unstable against one.", "The hull is built from a list of measured and predicted phases of these elements, in the same method. Most of those were relaxed by a learned potential and then loosely by DFT, which in a few left the potential's cell as it was.", "A label such as Se1 counts that element's sites, in the structure's order.", "The formation energy is relative to bcc Li, bcc Ba, fcc Ce and trigonal Se.", "r²SCAN leaves the 4f electron of trivalent Ce at the Fermi level, which can make an insulator a metal. A partly filled 4f shell has several states in r²SCAN, and a calculation can end in one that is up to 0.1 eV per atom above the lowest.", "Beside the open 4f shell of trivalent Ce, Eu or Yb, the gap in r²SCAN+rVV10 usually opens at the 4f levels, and was 4 to 8 times too narrow in our tests on five oxides.", "r²SCAN+rVV10 can choose the wrong magnetic order, or give one to a crystal that really has none.", "The moment on Ce is the spin alone, without the orbital moment, which opposes the spin and is usually larger."], "caution": "Some of these results are doubtful; see the notes after them.", "structure": {"cell": {"a": 4.349, "b": 13.936, "c": 11.073}, "sites": [["Li", "4c", 0, 0.4715, 0.25], ["Ba", "4c", 0, 0.7472, 0.25], ["Ce", "4a", 0, 0, 0], ["Se", "4c", 0, 0.0716, 0.25], ["Se", "8f", 0, 0.3636, 0.067]], "relaxed_in": "r²SCAN+rVV10", "before_relaxation": {"source": "a calculated one from the Open Quantum Materials Database", "space_group": "Cmcm", "cell": {"a": 4.377, "b": 14.153, "c": 11.244}, "sites": [["Li", "4c", 0, 0.472, 0.25], ["Ba", "4c", 0, 0.7479, 0.25], ["Ce", "4a", 0, 0, 0], ["Se", "4c", 0, 0.0726, 0.25], ["Se", "8f", 0, 0.3632, 0.0691]]}}, "values": {"formation_energy_eV_per_atom": -2.106, "energy_above_hull_meV_per_atom": 0, "cohesive_energy_eV_per_atom": 4.82, "band_gap_eV": 0.57, "gap_is_direct": false, "least_direct_gap_eV": 0.64, "density_g_per_cm3": 5.16, "volume_Å3_per_atom": 27.96, "magnetic_order": "antiferromagnetic", "kind_of_order_is_decided_in_this_method": false, "net_moment_μB_per_formula_unit": 0.0, "dimensions_of_bonding": 3, "is_polar": false, "nearest_neighbours_Å": {"Li–Se": 2.52, "Ce–Se": 2.94, "Ba–Se": 3.27}, "neighbours": {"Li": "4 Se (2 at 2.52 and 2 at 2.58 Å) [LiSe₄ tetrahedron, angles 107 to 115°]", "Ba": "8 Se (2 at 3.27, 4 at 3.39 and 2 at 3.83 Å) and 3 Li (2 at 3.81 and 1 at 3.84 Å) [1 more Se at 4.52 Å]", "Ce": "6 Se (2 at 2.94 and 4 at 2.98 Å) [CeSe₆ octahedron, angles 86 to 94°]", "Se1": "2 Li at 2.58 Å (115° apart), 2 Ce at 2.94 Å and 2 Ba at 3.27 Å", "Se2": "1 Li at 2.52 Å, 2 Ce at 2.98 Å and 3 Ba (2 at 3.39 and 1 at 3.83 Å)"}, "shortest_distances_of_other_pairs_Å": {"Li–Ce": 3.54}, "lowest_mixture_of_other_formulas": [{"formula": "BaCe2Se4", "space_group": "Pnma", "share_of_atoms": 0.583, "formation_energy_eV_per_atom": -2.292, "structure_is_by_analogy": true}, {"formula": "Li2Se", "space_group": "Fm-3m", "share_of_atoms": 0.25, "formation_energy_eV_per_atom": -1.42, "structure_is_from": "the Materials Project"}, {"formula": "BaSe", "space_group": "Fm-3m", "share_of_atoms": 0.167, "formation_energy_eV_per_atom": -2.395, "structure_is_from": "the Materials Project"}], "energy_above_that_mixture_meV_per_atom": -14}, "notes_on_the_results": {"notes": ["The lowest orders that were compared lie within 1 meV per magnetic atom of each other, so in this method the crystal would order only below about 10 K, if at all, unless other pairs of spins couple more strongly.", "Through its 4 Se, Li shares edges with 3 Ba and 4 Ce, and corners with 2 Li (Li–Se–Li 115°) and 4 Ba. Through its 8 Se, Ba shares faces with 2 Ba, edges with 3 Li, 4 Ba and 6 Ce, and corners with 4 Li and 4 Ce. Through its 6 Se, Ce shares edges with 4 Li, 6 Ba and 2 Ce, and corners with 4 Ba and 2 Ce (Ce–Se–Ce 140°).", "Another structure of this formula, one from OQMD in space group Pnma, lies 1 meV per atom below the crystal, which counts as a tie, and has nearly the same volume.", "The magnetic order is undecided, since the lowest states are too close to rank with confidence.", "The gap depends on the order: in r²SCAN+rVV10 and on the same k-points, another state, with a net moment of 1.0 μB per formula unit, has a gap that is 0.06 eV narrower.", "The band gap is indirect, from the zone-boundary point k = (0.5, 0.5, 0) to the zone-boundary point k = (0, 1, 0). The least direct gap lies at the zone-boundary point k = (0, 1, 0). Here k is in the reciprocal axes of the conventional cell."]}, "run_times": {"relaxation_and_ground_state": ["The learned potential PET-MAD, first guess at the structure, which DFT may not use (12 atoms): 12 s on 4 vCPUs (AMD EPYC).", "r²SCAN+rVV10 single point, 3 runs (12 atoms, 48 k-points, spin-polarised): from 63 s (light settings) to 2.1 min on 4 vCPUs (Intel Xeon), summing to 4.3 min.", "r²SCAN+rVV10 single point, 8 runs (spin-polarised): from 15 s (12 atoms, 48 k-points, light settings) to 2.6 min (12 atoms, 108 k-points) on 16 vCPUs, summing to 8.3 min.", "r²SCAN+rVV10 relaxation (12 atoms, 81 k-points, spin-polarised, 6 steps): 2.0 min on 16 vCPUs (AMD EPYC).", "r²SCAN+rVV10 single point (12 atoms, 48 k-points, light settings): 12 s on 4 vCPUs (Intel Xeon).", "r²SCAN+rVV10 single point, 3 runs (24 atoms, 24 k-points, spin-polarised, light settings): 31 to 55 s each on 16 vCPUs (Intel Xeon), summing to 2.0 min.", "r²SCAN+rVV10 single point with band energies, 2 runs (12 atoms, 108 k-points, spin-polarised): 40 s (bands at 13 k-points) and 69 s (bands at 113 k-points) on 16 vCPUs (AMD EPYC).", "Together these used 4.1 vCPU-hours."]}}